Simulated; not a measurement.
{"formula": "Sm2Mo2O7", "space_group": "I4_1/a", "property": "lattice thermal conductivity", "of": {"temperature_K": 300}, "method": {"name": "the phonons' Boltzmann equation with three-phonon, four-phonon and isotope scattering but none by spins, and wave-like tunnelling between branches, on forces from r²SCAN+U", "program": "Our DFT code, phono3py 4.13 and FourPhonon 1.3, with our own scripts for the force constants", "known_error": "Our test against measurement left out runs that failed such a check."}, "notes": ["The crystal is taken as perfectly ordered, and any mixing of its elements on one kind of site, as in a solid solution, would usually lower the conductivity, and greatly if their masses differ widely.", "The forces are those of the ferromagnetic state that was calculated, at 0 K. Heat that the spins carry is left out, and so is their scattering of phonons. That scattering would lower the lattice's part, above all where the spins are disordered. In our test at 300 K, MnF₂, MnO and MnTe, and NiO and Fe₂O₃ with a U, came out at 0.7 to 1.4 times their measured conductivities, but Cr₂O₃ at 3.4 times.", "Wavevectors q are in the reciprocal axes of the conventional cell.", "Our tests of these vibrations against measurement had no crystal with a partly filled 4f shell in the core.", "The remaining notes are on the crystal's structure and ground state.", "Sm is calculated as trivalent, with its 4f electrons held in the core, so their moment and levels are left out. Its PAW file is pslibrary's, regenerated with an added f projector that was set by agreement with VASP.", "Sm's empty 4f level may really lie below the conduction band, and narrow the gap.", "The gap in r²SCAN+U may be too narrow, but a U on Mo or W can also open a gap in a crystal that is really a metal.", "r²SCAN+U can choose the wrong magnetic order, or give one to a crystal that really has none.", "With a U, an order of the d orbitals can distort a crystal far more than it really does."], "caution": "Some of these results are doubtful; see the notes after them.", "values": {"conductivity_W_per_m_K": null}, "structure": {"origin_choice": 2, "cell": {"a": 7.381, "c": 10.414}, "sites": [["Sm", "8c", 0, 0, 0], ["Mo", "8d", 0, 0, 0.5], ["O", "4a", 0, 0.25, 0.125], ["O", "8e", 0, 0.25, 0.4164], ["O", "16f", 0.2081, 0.0383, 0.6322]], "relaxed_in": "r²SCAN+U (U = 2.7 eV on Mo)", "starting_structure": "a calculated one from the Materials Project"}, "ground_state": {"method": "r²SCAN+U", "program": "our DFT code", "energy_above_hull_meV_per_atom": 0, "magnetic_order_without_4f_moments": "ferromagnetic"}, "notes_on_the_results": {"notes": ["The conductivity isn't settled, since the fitted force constants miss the cubic forces by 29.0%, where the limit is 25%. That is a failure of the fit, which in a magnet or a metal can come of the electrons changing their state as the atoms move.", "The solution itself came to 1.97 W/(m K), as a mean over directions. That and the figures below may be far off, and count as no values. The force constants were fitted to the forces in 64 randomly displaced supercells, with Born charges found by perturbation theory in our DFT code with PBEsol+U, on the crystal as relaxed in that, with a U of 4.38 eV on Mo.", "By direction, the solution came to 2.04 W/(m K) in the plane of a and b, and 1.83 along c.", "The heat capacity is 2.55 MJ/(m³ K). In displacements as large as classical thermal motion's, the cubic forces are 15% of the harmonic ones. The strongest bonds set that figure, which says little of a loosely held atom. Over all the modes, most of which carry little heat, the phonons' widths are on average 5.4% of their frequencies. Four-phonon collisions make 17% of the scattering of those that carry the heat.", "Half of the heat is carried by phonons below 59 cm⁻¹, and nine tenths below 241, in a spectrum that reaches 708. Half is carried by free paths of over 19 nm, in modes that hold 0.36% of the heat capacity. Half is carried by phonons that are faster than 2.9 km/s, and half by those that live longer than 4.1 ps. These medians follow whichever modes still carry the heat, so more scattering can raise them.", "By frequency, in steps of 50 cm⁻¹ from zero, the shares of the heat are 48, 25, 7, 7, 4, 3, 1 and 2%, with 3% above 400. By branch, counted from the lowest at each wavevector, the first 6 carry 20, 29, 3, 2, 2 and 15%, and the other 60 together 30%.", "These are the 8 modes with the largest shares of the heat on this mesh of 250 wavevectors, each with its number of equivalent wavevectors, its frequency, speed and lifetime, and their joint share: branch 2 at q = (1/5, 0, 0), ×4, 31 cm⁻¹, 3.1 km/s, 32 ps, 11.3%; branch 2 at q = (1/5, 0, 1/5), ×8, 37 cm⁻¹, 2.9 km/s, 16 ps, 7.5%; branch 1 at q = (1/5, 0, 1/5), ×8, 37 cm⁻¹, 2.9 km/s, 15 ps, 7.0%; branch 6 at q = (1/5, 0, 1/5), ×8, 70 cm⁻¹, 5.6 km/s, 3.8 ps, 6.6%; branch 6 at q = (1/5, 1/5, 0), ×4, 80 cm⁻¹, 5.3 km/s, 5.5 ps, 4.4%; branch 1 at q = (1/5, 0, 0), ×4, 30 cm⁻¹, 3.2 km/s, 11 ps, 4.3%; branch 2 at q = (0, 0, 1/5), ×2, 24 cm⁻¹, 3.5 km/s, 30 ps, 3.9%; branch 1 at q = (0, 0, 1/5), ×2, 24 cm⁻¹, 3.5 km/s, 30 ps, 3.9%. The modes nearest Γ also stand for the longer waves that the mesh misses, so their shares, and those of the lowest frequencies, depend on the mesh. The four-phonon rates are sampled at random, so the lifetime and share of a mode that is scattered mostly that way can be far off.", "It would be 26% higher without four-phonon scattering, the same with one isotope of each element, and the same by relaxation times. Tunnelling between modes gives 31% of it, or 0.61 W/(m K), which is left out of the shares of the heat above. Our own correction for the longest sound waves, which phono3py's mesh samples poorly, gives 14% of the conductivity. In grains of 100 nm, whose walls scatter every phonon, it is 1.65 W/(m K), or 84% as much. That includes 0.61 W/(m K) of tunnelling, which was calculated again with the walls' scattering added to the modes' widths. Of the heat in those grains, tunnelling aside, half is carried below 70 cm⁻¹ and nine tenths below 283, and the lowest three branches carry 41%. With tunnelling, the conductivity within such a grain is 1.71 W/(m K) along a, 1.71 along b and 1.53 along c. Tunnelling isn't calculated again for the mean values without four-phonon scattering and with one isotope of each element, but is held at 0.61 W/(m K).", "By the fitted force constants, the lowest optical mode at Γ is 52 cm⁻¹, with 97% of its kinetic energy on Sm; and the lowest mode of the waves that double the cell, at q = (1/2, 0, 1/2), is 55 cm⁻¹, with 99% of its kinetic energy on Sm. A mode can be low because its atoms are heavy, so these shares needn't show which atom is held most loosely.", "At 300 K its phonons are strongly damped. Heat then also shifts their frequencies, which is left out, and can change the value by a third or more. The 4f levels of Sm, which scatter phonons and hold heat in a real crystal, are left out.", "A separate calculation of its harmonic spectrum, by frozen waves, found no imaginary mode at its own wavevectors.", "The remaining notes are on the crystal's structure and ground state.", "The crystal's relaxation began in space group Fd-3m with 22 atoms in the primitive cell, and didn't keep that symmetry.", "The gap depends on the magnetic order: on the k-points of the final runs in r²SCAN+U, an order with opposed spins at +13.8 meV per Mo has a gap about 0.3 eV wider than the given order's."]}, "run_times": {"this_property": ["Drawing of randomly displaced supercells: 3 s on 4 vCPUs (Intel Xeon).", "Our DFT code, r²SCAN+U single point, 68 runs (spin-polarised): from 39 s (66 atoms, 9 k-points) to 17 min (110 atoms, 16 k-points) on 16 vCPUs, summing to 2.7 h.", "Our DFT code, PBEsol+U single point, 4 runs (22 atoms, 3×3×3 k-mesh, spin-polarised): from 10 s (light settings) to 19 s on 4 vCPUs (AMD EPYC), summing to 53 s.", "Our DFT code, PBEsol+U single point (22 atoms, 6×6×6 k-mesh, spin-polarised): 21 s on 16 vCPUs (AMD EPYC).", "Our DFT code, PBEsol+U search for the lowest filling of the orbitals, 2 runs (22 atoms, 2×2×2 k-mesh, spin-polarised, light settings): 9 to 52 s each on 4 vCPUs (AMD EPYC).", "Our DFT code, PBEsol+U relaxation, 2 runs (22 atoms, spin-polarised): 28 s (5×5×5 k-mesh, 2 steps) and 79 s (4×4×4 k-mesh, 9 steps) on 16 vCPUs (AMD EPYC).", "Our DFT code, PBEsol+U single point with band energies, 3 runs (22 atoms, 5×5×5 k-mesh, spin-polarised): from 19 s (bands at 46 k-points) to 27 s (bands at 83 k-points) on 16 vCPUs (AMD EPYC), summing to 65 s.", "Our DFT code, PBEsol+U DFPT permittivity and Born charges with their ground state (22 atoms, 75 k-points, 144-point k-mesh for the field's response in a reduced basis, spin-polarised): 3.1 min on 16 vCPUs (AMD EPYC).", "phono3py and FourPhonon, phonon Boltzmann transport with three-phonon scattering and randomly sampled four-phonon processes, after a fit of force constants to given forces (22 atoms, 250 three-phonon q-points): 5.3 min on 16 vCPUs (AMD EPYC).", "Together these used 47 vCPU-hours."]}}